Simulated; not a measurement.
{"formula": "InF", "space_group": "P4/nmm", "property": "orbital make-up of the electronic states", "method": {"name": "r²SCAN+rVV10, with Löwdin's projections of the states", "program": "our DFT code", "known_error": "In our tests on 61 crystals, our DFT code and VASP agreed within 0.05 eV on a centre and 1 point on a share nine times in ten, but another choice of orbitals often changes a share by 10 to 60% of itself, and typically moves a centre by 0.1 eV, or by 0.3 for an early metal's d and 0.7 for a metal's p."}, "notes": ["Our DFT code projects the states on free atoms' orbitals, made orthogonal by Löwdin's method, and our own script averages over energy, so counts and shares are approximate.", "A shell's centre is the mean energy of the middle 80% of its filled states, over all its element's atoms, and its marks are the means around their 10% and 90% points. Its count includes its share of the bonds, so a formally empty shell has one too.", "What a shell has below the lowest energy that is counted, as in the 2s bands of N, O and F, is left out, so its count can be short.", "Energies are from the Fermi level, and states are counted down to −12 eV, or −17 for In 5s. A shell may have gaps between its marks, so its centre is a mean and needn't be a level. Weight in a distant band can pull a mark far out, and the centre too.", "Densities of states are of both spins, and are converged to about 5%, except beside narrow peaks and in dips. Those at the Fermi level are averaged over about 0.1 eV, so beside a steep edge they take in its tail.", "The rest of the states lies in shells that aren't named, such as most elements' outer s, or in no orbital, as between the atoms.", "These states are calculated without spin–orbit coupling, which would split In 5p."], "structure": {"origin_choice": 2, "cell": {"a": 3.889, "c": 4.873}, "sites": [["In", "2c", 0.25, 0.25, 0.2938], ["F", "2a", 0.75, 0.25, 0]], "relaxed_in": "r²SCAN+rVV10", "starting_structure": "a calculated one from the Alexandria database"}, "values": {"filled_shells": {"In 5s": {"electrons_per_atom": 1.4, "centre_eV": -4.15, "lower_mark_eV": -8.3, "upper_mark_eV": -1.2}, "In 5p": {"electrons_per_atom": 0.9, "centre_eV": -4.99, "lower_mark_eV": -7.8, "upper_mark_eV": -1.8}, "F 2p": {"electrons_per_atom": 5.5, "centre_eV": -6.75, "lower_mark_eV": -8.2, "upper_mark_eV": -5.1}}, "states_at_the_fermi_level_per_eV_per_atom": 0.076, "mean_states_per_eV_per_atom_in_ranges_from_the_fermi_level": {"−1.5 to 0 eV": 0.1, "−0.3 to 0 eV": 0.07, "0 to 0.3 eV": 0.074, "0 to 1.5 eV": 0.2}, "shares_at_the_fermi_level_percent": {"In 5p": 46, "In 5s": 38, "F 2p": 9, "the rest": 6}, "states_at_the_fermi_level_per_eV_per_atom_of_its_element": {"In 5s": 0.058, "In 5p": 0.07, "F 2p": 0.014}}, "ground_state": {"method": "r²SCAN+rVV10", "program": "our DFT code", "energy_above_hull_meV_per_atom": 23, "magnetic_order": "none"}, "notes_on_the_results": {"notes": ["Within 1.5 eV of the Fermi level the density of states, per eV and atom and averaged over about 0.1 eV, is highest (0.38) at +1.30 eV. Within 1.5 eV of the Fermi level it is lowest (0.063) at −0.35 eV."]}, "run_times": {"this_property": ["Our DFT code, r²SCAN+rVV10 single point with density of states (4 atoms, 567 k-points, 4,046-point k-mesh for the density of states): 13 s on 4 vCPUs (AMD EPYC)."]}}